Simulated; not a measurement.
{"title": "On MgF₂(110), Si(CH₃)₄ hands one CH₃ to one Mg atom, and leaves with one of the surface's halogen atoms", "sort": "barrier of a ligand exchange", "process": "A model of a step in thermal atomic layer etching. Materials and reagents are varied systematically, so this pair needn't be a known or workable etch.", "equation": "F* + Si(CH₃)₄ → CH₃* + SiF(CH₃)₃", "notation": "A star marks what is bound to the surface. Each gas is the one written molecule, though some would condense or form dimers, as those of Al and Ga do strongly.", "surface": "MgF₂(110). The reacting atom is one of the top Mg atoms, chosen for its low coordination. It starts with 5 F as neighbours, of which no F is terminal. Only paths that hand the ligand to that atom were searched.", "series": [{"series": "On fluorides and fluorinated surfaces, Si(CH₃)₄ hands one CH₃ to a metal atom, and leaves with one of the surface's halogen atoms", "what_changes": "the surface", "here": "MgF₂(110)"}, {"series": "On the (110) face of a rutile difluoride, Si(CH₃)₄ hands one CH₃ to a metal atom, and leaves with one of the surface's halogen atoms", "what_changes": "the compound", "here": "MgF₂"}, {"series": "On MgF₂(110), a reagent hands one CH₃ to one Mg atom, and leaves with one of the surface's halogen atoms", "what_changes": "the reagent", "here": "Si(CH₃)₄"}, {"series": "On MgF₂(110), Si(CH₃)₃L hands one L to one Mg atom, and leaves with one of the surface's halogen atoms", "what_changes": "the ligand L", "here": "CH₃"}, {"series": "On MgF₂(110), SiL₄ hands one L to one Mg atom, and leaves with one of the surface's halogen atoms", "what_changes": "the ligand L", "here": "CH₃"}], "method": {"slab": "The slab was cut from the crystal, at r²SCAN+rVV10's lattice, as a stoichiometric and nonpolar one whose ending the learned potential PET-MAD chose. Both its sides were relaxed in r²SCAN+rVV10 before its lowest atoms were held. For this record DFT relaxed all but the 40 held atoms of the slab's 144 (Mg₄₈F₉₆), in a periodic cell of 13.02 by 13.78 Å at 62° (1.58 nm²) that is 27.5 Å high.", "dft": "Plane-wave PAW DFT, with a cutoff of 570 eV (around which the plane waves fade out), the Γ point alone, Gaussian smearing of 0.02 eV and a dipole correction. Each gas is one molecule in a box, at the same cutoff. Structures were converged on r²SCAN+rVV10's own forces, to 0.03 eV/Å unless a doubt says otherwise, by our optimiser, in which a learned potential only chooses the next point. Each energy is then a single point with a search for lower electronic states, magnetic ones included. The values in HSE06-D3(BJ), rev-vdW-DF2, RPBE and ωB97M-V are such single points on r²SCAN+rVV10's structures, and not those methods' own minima or saddles. RPBE has no dispersion term, so can put a state that dispersion binds, as it does a large adsorbed molecule, far too high.", "search": "Paths were searched with the potential PET-MAD (PET-MAD-S 1.6, learned from r²SCAN without spin), with D3(BJ) added. From 64 choices of reacting atoms it relaxed 197 poses with the bonds half made, tried to climb from 34 of them to saddles, and drove the bonds from 20 other starts, and found 27 paths, repeats included. The choices were of these sorts: Si goes to a bridging F that isn't bonded to that Mg atom; Si goes to a bridging F of the same Mg atom. 2 of the lowest paths were then tried in DFT. The record gives one that runs downhill from the gas if there is one, and otherwise the lowest, preferring those without side reactions. Each saddle has a negative curvature in DFT, and was followed down on both sides. A lower path, or another reaction altogether, may exist. Any barrier between the gas and the path's start wasn't searched for in DFT. Where a path's products lie above its saddle, it was ranked mostly by their energy in the potential. The potential also searched for deeper bound states, from about 30 starts in which the ligand had already passed. By the potential, none was deep enough for its rise to the products to exceed the path's largest.", "zero_point_terms": "They are harmonic, from the vibrations of 9 atoms at and around the reacting bonds, with all the others held. None is given for a value whose free molecule isn't wholly among those atoms.", "warnings": "The optimiser's points go through the program's interface for dynamics, which can warn of a trajectory's energy whenever the search jumps to an unrelated structure. A real change of electronic state at a given structure shows against its single point, and is then listed as a doubt."}, "known_errors": ["This sort missed our check against the temperatures at which chlorosilanes begin to exchange Cl for F on fluoride powders, which tests only an order. Over 14 cases, the path's highest point over the free reagent in r²SCAN+rVV10 put 16 of 22 like pairs (73%) in the measured order, where the mark was 75% and chance gives 50%. No other reagent or sort of surface was tested. Si(CH₃)₄, which doesn't react, lay above SiCl₄ on 5 of the 5 fluorides that have both values, where the mark was 5 of 6. No single step's measured barrier was found.", "A search with twice the effort and another seed led DFT to a highest saddle or a product over 0.1 eV lower in 8 of 28 repeated cases (by up to 1.19 eV), and to another sort of outcome in 3. On bare oxides alone, it found a lower one in 4 of 7. A finer k-mesh changed 14 cases' energies by 0.003 eV on average (0.4% of their mean size), and by at most 0.01.", "Molecules and crystals passed our check of the changes between like cases, against measured or tabulated enthalpies, which include the vibrations that these energies lack. r²SCAN+rVV10's mean errors, with their shares of the enthalpies' mean size, were 0.17 eV (5%) for 19 sublimations of halides, 0.10 eV (9%) for 13 gaseous dimers and adducts, 0.31 eV (33%) for 9 gas reactions that each exchange two to four F for Cl (half of it from InF₃ alone) and 0.33 eV (35%) for 4 reactions that form gaseous acetylacetonates. In the first two groups its values mostly lie above the enthalpies. On r²SCAN+rVV10's structures the four shares were 4, 8, 50 and 52% in HSE06-D3(BJ); 11, 10, 39 and 46% in rev-vdW-DF2; 43, 42, 41 and 53% in RPBE; 4, 5, 35 and 24% in ωB97M-V.", "Energies are electronic ones, extrapolated to no smearing, with no zero-point, thermal or entropy terms and no spin–orbit coupling. They hold for this slab and coverage, and the slab's size wasn't varied for this case."], "reacting_bonds": {"site_and_mechanism": "Si goes to a bridging F that isn't bonded to that Mg atom", "bonds_to_form": ["C146–Mg47", "Si145–F133"], "bonds_to_break": ["Si145–C146"], "bonds_free_to_break_or_stay": ["F133–Mg34", "F133–Mg36"]}, "outcome": "One saddle was found on the path.", "values": [{"quantity": "barrier", "definition": "The energy of the saddle less that of the path's start.", "eV": {"r²SCAN+rVV10": 2.52, "HSE06-D3(BJ)": 2.58, "rev-vdW-DF2": 2.44, "RPBE": 2.64, "ωB97M-V": 2.53}, "agreement": "The slab's 4 methods with dispersion span 0.14 eV, or 6% of r²SCAN+rVV10's value.", "zero_point_term_to_add_eV": {"r²SCAN+rVV10": -0.07}}, {"quantity": "saddle's energy from the gas", "definition": "The energy of the saddle less that of the reactants apart. It's negative where the saddle lies below the gas's level.", "eV": {"r²SCAN+rVV10": 1.58, "HSE06-D3(BJ)": 1.6, "rev-vdW-DF2": 1.7, "RPBE": 2.76, "ωB97M-V": 1.62}, "agreement": "The slab's 4 methods with dispersion agree on the sign, and span 0.12 eV, or 8% of r²SCAN+rVV10's value. RPBE, without dispersion, has the same sign as r²SCAN+rVV10."}, {"quantity": "reverse barrier", "definition": "The energy of the saddle less that of the path's end.", "eV": {"r²SCAN+rVV10": 0.66, "HSE06-D3(BJ)": 0.74, "rev-vdW-DF2": 0.65, "RPBE": 0.74, "ωB97M-V": 0.73}, "agreement": "The slab's 4 methods with dispersion span 0.09 eV, or 14% of r²SCAN+rVV10's value.", "zero_point_term_to_add_eV": {"r²SCAN+rVV10": 0.03}}, {"quantity": "largest rise", "definition": "Each method's own largest rise from one state to a later one, between the reactants and the products, among the states that it calculated. In r²SCAN+rVV10 it's from the path's start to the saddle.", "eV": {"r²SCAN+rVV10": 2.52, "HSE06-D3(BJ)": 2.58, "rev-vdW-DF2": 2.44, "RPBE": 2.76, "ωB97M-V": 2.53}, "agreement": "The slab's 4 methods with dispersion span 0.14 eV, or 6% of r²SCAN+rVV10's value.", "zero_point_term_to_add_eV": {"r²SCAN+rVV10": -0.07}}, {"quantity": "adsorption energy", "definition": "The energy of the path's start less that of the reactants apart. It's negative where the gas binds, before it reacts. Only places near the reacting sites were searched.", "eV": {"r²SCAN+rVV10": -0.93, "HSE06-D3(BJ)": -0.98, "rev-vdW-DF2": -0.74, "RPBE": 0.13, "ωB97M-V": -0.91}, "agreement": "The slab's 4 methods with dispersion agree on the sign, and span 0.24 eV, or 26% of r²SCAN+rVV10's value. RPBE, without dispersion, has the opposite sign to r²SCAN+rVV10."}, {"quantity": "reaction energy", "definition": "The energy of the products apart less that of the reactants apart. It's negative where the step releases energy. The surface after was relaxed from this path's end, and may not be in its lowest form.", "eV": {"r²SCAN+rVV10": 1.36, "HSE06-D3(BJ)": 1.34, "rev-vdW-DF2": 1.37, "RPBE": 1.43, "ωB97M-V": 1.34}, "agreement": "The slab's 4 methods with dispersion agree on the sign, and span 0.03 eV, or 2% of r²SCAN+rVV10's value. RPBE, without dispersion, has the same sign as r²SCAN+rVV10."}, {"quantity": "reaction energy before anything leaves", "definition": "The energy of the path's end less that of the reactants apart.", "eV": {"r²SCAN+rVV10": 0.92, "HSE06-D3(BJ)": 0.86, "rev-vdW-DF2": 1.05, "RPBE": 2.02, "ωB97M-V": 0.89}, "agreement": "The slab's 4 methods with dispersion agree on the sign, and span 0.19 eV, or 21% of r²SCAN+rVV10's value. RPBE, without dispersion, has the same sign as r²SCAN+rVV10."}, {"quantity": "desorption energy of what leaves", "definition": "The energy of the products apart less that of the path's end. It includes the surface's relaxation afterwards, and no barrier to it was searched for.", "eV": {"r²SCAN+rVV10": 0.44, "HSE06-D3(BJ)": 0.48, "rev-vdW-DF2": 0.32, "RPBE": -0.59, "ωB97M-V": 0.45}, "agreement": "The slab's 4 methods with dispersion agree on the sign, and span 0.16 eV, or 36% of r²SCAN+rVV10's value. RPBE, without dispersion, has the opposite sign to r²SCAN+rVV10."}], "rate_constants": {"about": "log₁₀ of rates in s⁻¹ over one saddle at one site, by harmonic transition-state theory. Each takes its method's energies, and r²SCAN+rVV10's quantum vibrations of the atoms that the zero-point terms cover, with those under 50 cm⁻¹ raised to that. The spread is that of the methods with dispersion. It isn't the whole error, since tunnelling, other paths, anharmonic motion and the other atoms' entropy are left out. None is given where a barrier is too low for the theory, or from a molecule that the method binds by under 3kT. They haven't been checked against measurements, and aren't rates of growth or etching.", "tables": [{"of": "From the path's start over the saddle. The molecule can desorb instead, so this doesn't rank gases by how readily they react.", "rates": [{"celsius": 150, "log10_per_second": {"r²SCAN+rVV10": -16.5, "HSE06-D3(BJ)": -17.2, "rev-vdW-DF2": -15.6, "RPBE": null, "ωB97M-V": -16.6}, "spread_in_decades": 1.6}, {"celsius": 250, "log10_per_second": {"r²SCAN+rVV10": -10.8, "HSE06-D3(BJ)": -11.4, "rev-vdW-DF2": -10.1, "RPBE": null, "ωB97M-V": -10.9}, "spread_in_decades": 1.3}, {"celsius": 350, "log10_per_second": {"r²SCAN+rVV10": -6.9, "HSE06-D3(BJ)": -7.4, "rev-vdW-DF2": -6.3, "RPBE": null, "ωB97M-V": -7.0}, "spread_in_decades": 1.1}]}, {"of": "Backwards from the path's end over the saddle. The molecule can desorb instead, so this doesn't rank gases by how readily they react.", "rates": [{"celsius": 150, "log10_per_second": {"r²SCAN+rVV10": 3.8, "HSE06-D3(BJ)": 2.9, "rev-vdW-DF2": 3.9, "RPBE": null, "ωB97M-V": 2.9}, "spread_in_decades": 1.0}, {"celsius": 250, "log10_per_second": {"r²SCAN+rVV10": 5.3, "HSE06-D3(BJ)": 4.6, "rev-vdW-DF2": 5.4, "RPBE": null, "ωB97M-V": 4.6}, "spread_in_decades": 0.8}, {"celsius": 350, "log10_per_second": {"r²SCAN+rVV10": 6.4, "HSE06-D3(BJ)": 5.8, "rev-vdW-DF2": 6.5, "RPBE": null, "ωB97M-V": 5.8}, "spread_in_decades": 0.7}]}]}, "notes": ["Once the gas had left, the ligand moved to another atom, from Mg47 to Mg34 and Mg36."], "states": {"about": "All of these are r²SCAN+rVV10's, unless a key names another method. An atom's number is its place in the cell, and a bonded neighbour is any atom within about 1.3 times the sum of the covalent radii, which at a saddle can be a mere contact. Energies count from the surface before the step, with any arriving gas far away. An imaginary wavenumber is from DFT's curvature along a direction that the optimiser's model gave, so its size is a lower limit. Stiff vibrations are the harmonic ones above 1300 cm⁻¹, of the atoms around the reacting bonds alone. A slab's gap and edges are those of the whole thin slab at its k-points, surface states and underside included, so they aren't the material's own. Where a molecule has no bound empty level, its LUMO is a state of its box. The dipole is the whole cell's, and is positive where its positive end is on top.", "in_order": [{"state": "the surface before the step", "is": "a minimum", "lengths_Å": {"F133–Mg34": 1.9, "F133–Mg36": 1.9}, "bonded_neighbours_Å": {"Mg34": "F132 1.90, F133 1.90, F118 2.03, F117 2.03, F116 2.08, F119 2.08", "Mg36": "F134 1.90, F133 1.90, F120 2.03, F121 2.03, F119 2.08, F122 2.08", "Mg47": "F111 1.91, F96 1.96, F128 1.96, F121 1.96, F118 1.96", "F133": "Mg34 1.90, Mg36 1.90"}, "bader_charges_e": {"Mg34": 1.79, "Mg36": 1.79, "Mg47": 1.8, "F133": -0.89}, "gap_eV": {"r²SCAN+rVV10": 6.8, "HSE06-D3(BJ)": 8.13}, "band_edges_from_the_vacuum_eV": {"r²SCAN+rVV10": {"highest_filled": -9.2, "lowest_empty": -2.39}, "HSE06-D3(BJ)": {"highest_filled": -10.34, "lowest_empty": -2.21}}, "dipole_e_Å": 0.0}, {"state": "the arriving gas", "is": "a molecule of SiC₄H₁₂", "lengths_Å": {"Si145–C146": 1.87}, "stiff_vibrations_per_cm": [1454, 1456, 3019, 3096, 3097], "bonded_neighbours_Å": {"Si145": "C154 1.87, C158 1.87, C146 1.87, C150 1.87", "C146": "H147 1.09, H149 1.09, H148 1.09, Si145 1.87"}, "bader_charges_e": {"Si145": 2.94, "C146": -0.72}, "homo_lumo_gap_eV": {"r²SCAN+rVV10": 7.08, "HSE06-D3(BJ)": 7.36}}, {"state": "the path's start", "is": "a minimum", "energy_eV": -0.93, "lengths_Å": {"C146–Mg47": 2.68, "Si145–F133": 4.3, "Si145–C146": 1.88, "F133–Mg34": 1.91, "F133–Mg36": 1.91}, "stiff_vibrations_per_cm": [1469, 1514, 2961, 3071, 3088], "bonded_neighbours_Å": {"Mg34": "F132 1.90, F133 1.91, F118 2.01, F117 2.03, F119 2.07, F116 2.07", "Mg36": "F133 1.91, F134 1.91, F121 2.01, F120 2.03, F119 2.06, F122 2.06", "Mg47": "F111 1.94, F96 1.97, F121 1.97, F128 1.98, F118 1.98, C146 2.68", "F133": "Mg36 1.91, Mg34 1.91", "Si145": "C150 1.86, C154 1.86, C158 1.88, C146 1.88", "C146": "H149 1.09, H147 1.10, H148 1.10, Si145 1.88, Mg47 2.68"}, "bader_charges_e": {"Mg34": 1.79, "Mg36": 1.79, "Mg47": 1.79, "F133": -0.89, "Si145": 2.94, "C146": -0.77, "sum over the atoms from the gas": 0.04}, "gap_eV": {"r²SCAN+rVV10": 5.77, "HSE06-D3(BJ)": 6.59}, "dipole_e_Å": 0.47, "other_bonds_since_the_reactants": "Mg48–C158 formed"}, {"state": "the saddle", "is": "a saddle", "energy_eV": 1.58, "lengths_Å": {"C146–Mg47": 2.27, "Si145–F133": 1.93, "Si145–C146": 2.48, "F133–Mg34": 2.07, "F133–Mg36": 2.07}, "angles_deg": {"Si145–C146–Mg47": 131, "C146–Si145–F133": 72, "Mg34–F133–Si145": 130, "Mg36–F133–Si145": 130}, "imaginary_wavenumber_per_cm": 346, "stiff_vibrations_per_cm": [1395, 1433, 3096, 3245, 3277], "bonded_neighbours_Å": {"Mg34": "F132 1.90, F118 1.97, F116 2.00, F119 2.00, F117 2.01, F133 2.07", "Mg36": "F134 1.90, F121 1.97, F122 2.00, F119 2.00, F120 2.01, F133 2.07", "Mg47": "F128 2.00, F96 2.00, F118 2.07, F121 2.07, F111 2.11, C146 2.27", "F133": "Si145 1.93, Mg36 2.07, Mg34 2.07", "Si145": "C158 1.86, C154 1.86, C150 1.90, F133 1.93", "C146": "H149 1.08, H148 1.08, H147 1.08, Mg47 2.27"}, "bader_charges_e": {"Mg34": 1.79, "Mg36": 1.79, "Mg47": 1.77, "F133": -0.91, "Si145": 2.86, "C146": -0.62}, "gap_eV": {"r²SCAN+rVV10": 3.29, "HSE06-D3(BJ)": 3.98}, "dipole_e_Å": 0.32}, {"state": "the path's end", "is": "a minimum", "energy_eV": 0.92, "lengths_Å": {"C146–Mg47": 2.14, "Si145–F133": 1.71, "Si145–C146": 3.96, "F133–Mg34": 2.23, "F133–Mg36": 2.2}, "stiff_vibrations_per_cm": [1443, 1450, 2948, 3019, 3043], "bonded_neighbours_Å": {"Mg34": "F132 1.89, F118 1.94, F116 1.98, F119 1.99, F117 2.01, F133 2.23", "Mg36": "F134 1.89, F121 1.95, F122 1.98, F119 1.99, F120 2.02, F133 2.20", "Mg47": "F96 2.03, F128 2.03, F121 2.08, F118 2.09, F111 2.16, C146 2.14", "F133": "Si145 1.71, Mg36 2.20, Mg34 2.23", "Si145": "F133 1.71, C154 1.84, C158 1.84, C150 1.87", "C146": "H148 1.10, H147 1.10, H149 1.10, Mg47 2.14"}, "bader_charges_e": {"Mg34": 1.79, "Mg36": 1.79, "Mg47": 1.75, "F133": -0.91, "Si145": 3.02, "C146": -0.58}, "gap_eV": {"r²SCAN+rVV10": 2.84, "HSE06-D3(BJ)": 3.64}, "dipole_e_Å": 0.49}, {"state": "the surface after the step", "is": "a minimum", "lengths_Å": {"C146–Mg47": 3.77}, "stiff_vibrations_per_cm": [1456, 1470, 2972, 3025, 3044], "bonded_neighbours_Å": {"Mg34": "F132 1.91, F118 2.03, F117 2.04, F119 2.06, F116 2.12, C146 2.26", "Mg36": "F134 1.91, F121 2.04, F120 2.04, F119 2.06, F122 2.12, C146 2.24", "Mg47": "F111 1.91, F96 1.96, F121 1.96, F128 1.96, F118 1.96", "C146": "H149 1.10, H148 1.10, H147 1.10, Mg36 2.24, Mg34 2.26"}, "bader_charges_e": {"Mg34": 1.77, "Mg36": 1.77, "Mg47": 1.8, "C146": -0.71}, "gap_eV": {"r²SCAN+rVV10": 4.05, "HSE06-D3(BJ)": 4.88}, "band_edges_from_the_vacuum_eV": {"r²SCAN+rVV10": {"highest_filled": -6.38, "lowest_empty": -2.33}, "HSE06-D3(BJ)": {"highest_filled": -7.02, "lowest_empty": -2.14}}, "dipole_e_Å": 0.06, "other_bonds_since_the_reactants": "Mg34–C146 and Mg36–C146 formed"}, {"state": "the leaving gas", "is": "a molecule of SiC₃H₉F", "lengths_Å": {"Si145–F133": 1.61}, "bonded_neighbours_Å": {"F133": "Si145 1.61", "Si145": "F133 1.61, C158 1.86, C150 1.86, C154 1.86"}, "bader_charges_e": {"F133": -0.88, "Si145": 3.06}, "homo_lumo_gap_eV": {"r²SCAN+rVV10": 7.31, "HSE06-D3(BJ)": 7.63}}]}, "structures": {"about": "Positions in Å of the reacting groups and the atoms that hold them, with the vacuum along +z. The minima and saddles are r²SCAN+rVV10's. The slab is periodic in its plane, so two bonded atoms may be printed a cell apart.", "the path's start": "Mg34 6.51 1.51 13.92; Mg36 6.50 4.55 13.90; Mg47 3.26 3.03 13.77; Mg48 3.26 6.08 13.77; F96 2.01 4.55 13.82; F111 3.25 3.02 11.83; F116 6.53 -0.01 12.52; F117 8.54 1.52 13.92; F118 4.50 1.49 13.84; F119 6.55 3.03 12.51; F120 8.54 4.55 13.92; F121 4.50 4.56 13.82; F122 6.55 6.08 12.51; F128 2.02 1.49 13.85; F132 6.51 0.00 15.07; F133 6.46 3.04 15.06; F134 6.46 6.06 15.07; Si145 3.32 4.55 17.58; C146 3.27 3.05 16.45; H147 2.33 3.07 15.88; H148 4.19 3.04 15.85; H149 3.27 2.11 17.02; C150 4.94 4.56 18.51; H151 5.03 5.44 19.15; H152 5.04 3.68 19.14; H153 5.77 4.57 17.81; C154 1.83 4.54 18.70; H155 0.91 4.53 18.11; H156 1.82 3.66 19.34; H157 1.81 5.43 19.34; C158 3.26 6.07 16.46; H159 2.32 6.05 15.89; H160 3.25 7.00 17.03; H161 4.18 6.09 15.86", "the saddle": "Mg34 6.52 1.46 13.77; Mg36 6.52 4.61 13.77; Mg47 3.28 3.04 14.01; Mg48 3.26 6.07 13.69; F96 2.03 4.60 13.90; F111 3.23 3.04 11.90; F116 6.59 -0.06 12.48; F117 8.53 1.53 13.89; F118 4.56 1.45 13.67; F119 6.60 3.04 12.53; F120 8.53 4.55 13.89; F121 4.56 4.62 13.67; F122 6.59 6.13 12.48; F128 2.03 1.47 13.90; F132 6.52 0.04 15.03; F133 6.47 3.04 15.11; F134 6.52 6.03 15.03; Si145 6.37 3.04 17.03; C146 4.06 3.04 16.14; H147 3.45 3.04 17.03; H148 4.52 3.98 15.88; H149 4.52 2.10 15.88; C150 8.27 3.04 16.92; H151 8.70 3.03 17.92; H152 8.65 2.14 16.41; H153 8.64 3.93 16.41; C154 6.01 1.44 17.93; H155 5.02 1.45 18.38; H156 6.07 0.60 17.24; H157 6.77 1.29 18.70; C158 6.01 4.63 17.93; H159 5.02 4.63 18.38; H160 6.77 4.79 18.70; H161 6.07 5.48 17.24", "the path's end": "Mg34 6.50 1.43 13.76; Mg36 6.50 4.65 13.77; Mg47 3.23 3.03 14.06; Mg48 3.25 6.05 13.71; F96 1.99 4.61 13.79; F111 3.27 3.04 11.90; F116 6.56 -0.07 12.47; F117 8.51 1.53 13.87; F118 4.57 1.46 13.75; F119 6.56 3.04 12.60; F120 8.51 4.54 13.90; F121 4.56 4.61 13.80; F122 6.56 6.14 12.48; F128 1.98 1.46 13.75; F132 6.58 0.02 15.03; F133 6.63 3.05 15.28; F134 6.57 6.06 15.03; Si145 7.18 3.04 16.90; C146 3.28 2.91 16.19; H147 2.35 3.31 16.61; H148 4.09 3.46 16.70; H149 3.34 1.88 16.58; C150 9.03 2.93 16.71; H151 9.50 2.91 17.70; H152 9.35 2.01 16.22; H153 9.45 3.80 16.21; C154 6.44 1.56 17.70; H155 5.35 1.63 17.69; H156 6.73 0.63 17.20; H157 6.76 1.52 18.74; C158 6.67 4.62 17.68; H159 5.59 4.73 17.69; H160 7.01 4.61 18.72; H161 7.09 5.49 17.18"}, "run_times": ["search for a molecule's low forms with the learned potential OrbMol-v2, 2 runs (14 to 17 atoms): 22 to 34 s each on 8 vCPUs (AMD EPYC).", "search for the step's paths with the learned potential PET-MAD and D3(BJ) (161 atoms): 2,528 s on 16 vCPUs (Intel Xeon).", "r²SCAN+rVV10 relaxation, with the learned potential PET-MAD choosing the steps, 10 runs (144 to 161 atoms): 34 to 521 s each on 16 vCPUs (AMD EPYC, Intel Xeon).", "r²SCAN+rVV10 single point, with a search for lower electronic states, 13 runs (144 to 161 atoms): 70 to 264 s each on 16 vCPUs (AMD EPYC, AMD EPYC 9R45, Intel Xeon, Intel Xeon 6975P-C).", "r²SCAN+rVV10 relaxation of a molecule in the DFT code, with the learned potential PET-MAD choosing the steps, 3 runs (14 to 17 atoms): 24 to 26 s each on 8 vCPUs (AMD EPYC).", "r²SCAN+rVV10 single point of a molecule in the DFT code, with a search for lower electronic states, 5 runs (14 to 17 atoms): 28 to 65 s each on 8 vCPUs (AMD EPYC).", "r²SCAN+rVV10 search for saddles and their ends in the DFT code, with the learned potential PET-MAD choosing the steps (161 atoms): 1,993 s on 16 vCPUs (Intel Xeon).", "rev-vdW-DF2 single point of a molecule in the DFT code, with a search for lower electronic states, 4 runs (14 to 17 atoms): 20 to 41 s each on 8 vCPUs (AMD EPYC).", "RPBE single point of a molecule in the DFT code, with a search for lower electronic states, 4 runs (14 to 17 atoms): 11 to 24 s each on 8 vCPUs (AMD EPYC, Intel Xeon).", "HSE06-D3(BJ) single point of a molecule in the DFT code, with a search for lower electronic states, 3 runs (14 to 17 atoms): 30 to 38 s each on 8 vCPUs (AMD EPYC).", "ωB97M-V single point of a molecule in the DFT code, with a search for lower electronic states, 2 runs (14 to 17 atoms): 81 to 172 s each on 8 vCPUs (AMD EPYC, Intel Xeon).", "rev-vdW-DF2 single point, with a search for lower electronic states, 3 runs (144 to 147 atoms): 40 to 110 s each on 16 vCPUs (AMD EPYC, Intel Xeon).", "RPBE single point, with a search for lower electronic states, 3 runs (144 to 147 atoms): 31 to 68 s each on 16 vCPUs (AMD EPYC, Intel Xeon).", "HSE06-D3(BJ) single point, with a search for lower electronic states (144 atoms): 545 s on 16 vCPUs (Intel Xeon).", "ωB97M-V single point, with a search for lower electronic states (144 atoms): 1,637 s on 16 vCPUs (Intel Xeon).", "rev-vdW-DF2 single points on 4 structures in the DFT code, with a search for lower electronic states (161 atoms): 454 s on 16 vCPUs (Intel Xeon).", "RPBE single points on 4 structures in the DFT code, with a search for lower electronic states (161 atoms): 233 s on 16 vCPUs (Intel Xeon).", "HSE06-D3(BJ) single points on 4 structures in the DFT code, with a search for lower electronic states (161 atoms): 1,807 s on 16 vCPUs (AMD EPYC).", "ωB97M-V single points on 4 structures in the DFT code, with a search for lower electronic states (161 atoms): 8,366 s on 16 vCPUs (Intel Xeon).", "r²SCAN+rVV10 force constants by finite differences in the DFT code, 5 runs (144 to 161 atoms): 647 to 1,316 s each on 16 vCPUs (AMD EPYC 9R45, Intel Xeon, Intel Xeon 6975P-C).", "r²SCAN+rVV10 force constants by finite differences in the DFT code, 2 runs (14 to 17 atoms): 61 to 143 s each on 8 vCPUs (AMD EPYC).", "search for bound states with the learned potential PET-MAD and D3(BJ) (161 atoms): 545 s on 16 vCPUs (AMD EPYC).", "HSE06-D3(BJ) single point, with a search for lower electronic states (144 atoms): 17 s on one H100.", "ωB97M-V single point, with a search for lower electronic states, 2 runs (144 to 147 atoms): 32 to 35 s each on one H200.", "search for low forms with the learned potential PET-MAD and D3(BJ) (147 atoms): 1,009 s on 16 vCPUs (AMD EPYC).", "HSE06-D3(BJ) single point, with a search for lower electronic states (147 atoms): 17 s on one H200.", "r²SCAN+rVV10 relaxation of a molecule in the DFT code, with the learned potential OrbMol-v2 choosing the steps, 2 runs (14 to 17 atoms): 19 to 21 s each on 16 vCPUs (AMD EPYC).", "HSE06-D3(BJ) single point of a molecule in the DFT code, with a search for lower electronic states (17 atoms): 10 s on one H200.", "ωB97M-V single point of a molecule in the DFT code, with a search for lower electronic states, 2 runs (14 to 17 atoms): 18 s each on one H200.", "a run of the DFT code that needed more memory (14 atoms): 55 s on 8 vCPUs (AMD EPYC)."]}